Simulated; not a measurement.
{"formula": "HfZr2NbZn8", "space_group": "R3m", "property": "relaxed structure and formation energy", "method": {"name": "r²SCAN", "program": "dft", "known_error": "On alloys and other crystals with few anions or none in our tests, it missed measured formation enthalpies by 0.05 eV per atom and volumes by 1.5% on average. Its competing phases and elements may have used any of our builds. Put on one zero, their energies agreed within 0.13 meV per atom in nine of ten, but about one magnetic run in fifty ended in another state."}, "notes": ["A learned potential took the relaxation's first steps, and DFT finished it. No distortion of lower symmetry was looked for, except any that an order of spins or orbitals brings, so the crystal may be unstable against one.", "The values with spin–orbit coupling rest on a further run, with no atom moved and the spins started along c. All the others leave it out.", "The hull is built from a list of measured and predicted phases of these elements, in the same method. Most of those were relaxed by a learned potential and then loosely by DFT, which in a few left the potential's cell as it was.", "In our tests the cohesive energies of 22 transition metals missed by 0.4 eV per atom on average, and a compound carries its elements' errors in proportion.", "The states at the Fermi level are averaged over about 0.1 eV.", "A label such as Zr1 counts that element's sites, in the structure's order.", "Our list of phases has no other structure of this formula, so none was compared.", "r²SCAN can give a metal moments that are too large, or that the real one lacks, and can choose the wrong order."], "values": {"formation_energy_eV_per_atom": -0.304, "energy_above_hull_meV_per_atom": 13, "cohesive_energy_eV_per_atom": 3.3, "band_gap_eV": 0.0, "states_at_fermi_level_per_eV_per_atom": 0.41, "unenhanced_sommerfeld_coefficient_mJ_per_K2_per_mol_of_atoms": 0.97, "density_g_per_cm3": 8.46, "volume_Å3_per_atom": 15.98, "magnetic_order": "antiferromagnetic", "kind_of_order_is_decided_in_this_method": true, "net_moment_μB_per_formula_unit": 0.0, "formation_energy_with_spin_orbit_eV_per_atom": -0.304, "band_gap_with_spin_orbit_eV": 0.0, "states_at_fermi_level_with_spin_orbit_per_eV_per_atom": 0.41, "dimensions_of_bonding": 3, "is_polar": true, "nearest_neighbours_Å": {"Zn–Zn": 2.52, "Hf–Zn": 2.94, "Nb–Zn": 2.97, "Zr–Zn": 3.02}, "neighbours": {"Hf": "12 Zn (3 at 2.94, 6 at 3.00 and 3 at 3.01 Å), 1 Zr at 3.15 Å and 3 Nb at 3.16 Å", "Zr1": "12 Zn (3 at 3.02, 6 at 3.04 and 3 at 3.05 Å), 1 Hf at 3.15 Å and 3 Zr at 3.16 Å", "Zr2": "12 Zn (6 at 3.02, 3 at 3.03 and 3 at 3.09 Å), 1 Nb at 3.05 Å and 3 Zr at 3.16 Å", "Nb": "12 Zn (6 at 2.97, 3 at 2.99 and 3 at 3.02 Å), 1 Zr at 3.05 Å and 3 Hf at 3.16 Å", "Zn1": "6 Zn (3 at 2.52 and 3 at 2.53 Å), 3 Hf at 3.01 Å and 3 Nb at 3.02 Å [icosahedron]", "Zn2": "6 Zn at 2.60 Å and 6 Zr (3 at 3.02 and 3 at 3.03 Å) [icosahedron]", "Zn3": "6 Zn at 2.52 to 2.60 Å, 1 Hf at 2.94 Å, 2 Nb at 2.97 Å and 3 Zr (2 at 3.02 and 1 at 3.05 Å) [icosahedron]", "Zn4": "6 Zn (1 at 2.53, 2 at 2.55 and 3 at 2.60 Å), 1 Nb at 2.99 Å, 2 Hf at 3.00 Å and 3 Zr (2 at 3.04 and 1 at 3.09 Å) [icosahedron]"}, "lowest_mixture_of_other_formulas": [{"formula": "ZrZn2", "space_group": "Fd-3m", "share_of_atoms": 0.5, "formation_energy_eV_per_atom": -0.374, "structure_is_from": "the Materials Project"}, {"formula": "HfZn2", "space_group": "Fd-3m", "share_of_atoms": 0.25, "formation_energy_eV_per_atom": -0.288, "structure_is_from": "the Materials Project"}, {"formula": "NbZn2", "space_group": "P6_3/mmc", "share_of_atoms": 0.25, "formation_energy_eV_per_atom": -0.232, "structure_is_from": "the Materials Project"}], "energy_above_that_mixture_meV_per_atom": 13}, "structure": {"cell": {"a": 5.147, "c": 25.072}, "sites": [["Hf", "3a", 0, 0, 0], ["Zr", "3a", 0, 0, 0.1257], ["Zr", "3a", 0, 0, 0.5024], ["Nb", "3a", 0, 0, 0.6242], ["Zn", "3a", 0, 0, 0.313], ["Zn", "3a", 0, 0, 0.8131], ["Zn", "9b", 0.1659, 0.8341, 0.8985], ["Zn", "9b", 0.1682, 0.8318, 0.3945]], "relaxed_in": "r²SCAN", "before_relaxation": {"source": "a calculated one, made by putting other elements into a structure from the Materials Project or the Crystallography Open Database and relaxing it with the learned potential PET-OMat", "space_group": "R3m", "cell": {"a": 5.179, "c": 25.345}, "sites": [["Hf", "3a", 0, 0, 0], ["Zr", "3a", 0, 0, 0.1265], ["Zr", "3a", 0, 0, 0.5039], ["Nb", "3a", 0, 0, 0.6273], ["Zn", "3a", 0, 0, 0.3141], ["Zn", "3a", 0, 0, 0.8144], ["Zn", "9b", 0.1664, 0.8336, 0.8991], ["Zn", "9b", 0.1678, 0.8322, 0.3964]]}}, "notes_on_the_results": {"notes": ["The formation energy is relative to hcp Hf, ω-Zr (lower in r²SCAN than its usual form), bcc Nb and hcp Zn."]}, "run_times": {"relaxation_and_ground_state": ["The learned potential PET-MAD, first guess at the structure, which DFT may not use (12 atoms): 10 s on 4 vCPUs (Intel Xeon).", "r²SCAN single point, 7 runs (12 atoms): from 18 s (196 k-points, light settings) to 86 s (196 k-points, spin-polarised, light settings) on 4 vCPUs (AMD EPYC), summing to 4.6 min.", "r²SCAN single point, 14 runs (spin-polarised): from 14 s (24 atoms, 98 k-points, light settings) to 2.4 min (24 atoms, 100 k-points, light settings) on 16 vCPUs (AMD EPYC), summing to 9.2 min.", "r²SCAN relaxation, 2 runs (spin-polarised): 29 s (12 atoms, 242 k-points, 7 steps) and 32 s (24 atoms, 98 k-points, 5 steps) on 16 vCPUs (AMD EPYC).", "r²SCAN single point (24 atoms, 100 k-points, spin-polarised, light settings): 7.1 min on 16 vCPUs (AMD EPYC).", "r²SCAN single point with band energies (24 atoms, 256 k-points, bands at 88 k-points, spin-polarised): 78 s on 16 vCPUs (AMD EPYC).", "r²SCAN single point with density of states (24 atoms, 64 k-points, 512-point k-mesh for the density of states, spin-polarised): 49 s on 16 vCPUs (AMD EPYC).", "r²SCAN+SOC single point with density of states (24 atoms, 64 k-points, 512-point k-mesh for the density of states): 1.7 min on 16 vCPUs (AMD EPYC).", "Together these used 5.9 vCPU-hours."]}}